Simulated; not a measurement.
{"film": "amorphous In–Ga–Zn oxide (In:Ga:Zn = 4:1:1)", "defect": "one H in an oxygen vacancy", "method": "Plane-wave PAW DFT in VASP 6.6.1, with the potentials In_d, Ga_d_GW, Zn, O and H, at 450 eV, in a periodic amorphous cell of about 72 metal atoms, made self-consistent at the one k-point (¼, ¼, ¼). Each run begins with a rough one in PBEsol, which in a charged cell gives a BRMIX warning, as it starts from neutral atoms. Every run is a single point at a structure that r²SCAN relaxed in our DFT code, in a cell that a learned potential had quenched. A defect's structure is a minimum from a search about one site. It needn't be the lowest there, nor its charge the stable one. The cell has one defect for about 100 O, and a uniform background cancels any charge. Its O are matched to the perfect film's by the least movement, which also names any vacant site, and a distance from the defect is from the nearest of that site and its H. r²SCAN and LAK are meta-GGAs, and HSE06 is a screened hybrid. A quadrupole coupling, as NMR sees it, is C_Q = eQV_zz/h, where V_zz is the largest principal value in size of the electric field gradient at the nucleus, with the atoms at rest and no spin. η is that tensor's asymmetry, from 0 to 1, and near 1 the sign of C_Q means little. Q is 2.85783 for ²H, −25.58 for ¹⁷O, 772 for ¹¹⁵In, 107 for ⁷¹Ga and 122 for ⁶⁷Zn, in mb (Pyykkö, Mol. Phys. 116, 1328, 2018), the last good to 8%. The cores are frozen, so their polarisation is left out. The atoms described are any H, any hydroxyl's O, the nearest metal to any H on metal and, where electrons are trapped, the nearby metal or pair of metals whose spheres gain most s electrons in r²SCAN. Beside an H, those must also match the metals that hold the electrons in our DFT code. If that leaves no O or no metal, the most changed one is added, which is that within 4 Å whose 1s level the defect moves most, up or down. In, Ga and Zn count as bonded to O within 2.65, 2.35 and 2.5 Å, and to H within 2.45, 2.2 and 2.25, and H to O within 1.3.", "film's_making": "The film is modelled by 7 cubic, periodic and stoichiometric cells of 174 atoms, with no surface and no hydrogen of their own. A learned potential cooled each from a melt, at 10 K/ps from 1,900 to 700 K, at no pressure. 1 more of this film's cells was dropped for beginning to crystallise. r²SCAN relaxed the cells to zero pressure, though a cube keeps a shear stress of about 1 GPa, and aged them: it put a vacancy (neutral, and +2) or a proton at each O, or a hydride beside each metal atom, relaxed, undid that and relaxed again, and kept any form that was over 0.04 eV lower with no O–O or metal–metal bond. A wider search can still find lower ones. A sputtered or ALD film isn't made so, and its structure may differ.", "known_errors": "Against PySCF's r²SCAN with all electrons in 11 small molecules, the gradients at In, Ga and Zn were on average 10 to 12% too small with the usual potentials, and 2 to 4% with semicore ones, which free the next s and p shells. With either they were about 4% too small at O, and 3% too large at H. In four cells of amorphous InGaZnO₄, semicore potentials raised In's by 10%, Ga's by 9% and Zn's by 4%. No value here is corrected for that. In five defects' cells with the usual potentials, a cutoff of 600 eV or four k-points moved an element's in r²SCAN by under 1% on average. No larger cell was tried, and no second code has repeated a film.", "lab_check": "Against seven measured couplings of Zn, Ga and O in crystalline oxides and hydroxides, r²SCAN's median miss was 20%, which misses our bar of 15%, LAK's 20% and HSE06's 18%. r²SCAN's were 20 to 26% too small at three Ga, 43% at the one Zn, and up to 17% too large at three O. With semicore potentials, which we tried afterwards, its median miss was 18%. We found none at In or H, or in a film.", "series": "Quadrupole couplings: single H atoms in oxygen vacancies in amorphous In–Ga–Zn oxide (In:Ga:Zn = 4:1:1)", "cell": {"name": "cell 4, site 133", "atoms_with_no_defect": "In48 Ga12 Zn12 O102", "side_Å": 13.05, "film's_density_g/cm³": 6.37}, "charge": "−1", "hydrogen_is": "H on metal", "metals_about_the_vacant_site_in_the_perfect_film": "In3Zn", "atoms_within_4_Å_of_the_defect_or_described_below,_by_their_numbers_in_this_cell,_xyz_in_Å": "the vacant site: -0.11 -0.08 -0.14; H 173: 0.00 0.00 0.00; Zn 65: -0.45 0.61 -1.59; In 33: -1.57 0.03 1.36; In 9: 1.43 1.35 0.66; O 100: 0.42 2.39 -0.88; O 79: -1.47 -0.88 -2.23; O 155: 0.01 1.36 2.36; O 91: 1.48 -0.07 -2.47; O 147: -0.52 -1.45 2.51; O 170: 1.71 -2.39 0.44; O 74: -2.19 1.91 0.78; O 93: -3.02 -0.96 0.19; O 112: 2.43 0.07 2.08; O 154: -1.29 -3.44 -0.05; In 45: -2.67 -2.43 -1.20; In 43: 0.23 -3.28 1.62; O 162: -0.65 1.79 -3.29; In 16: 0.15 -1.44 -3.58; In 2: 1.66 2.09 -2.64; In 44: 3.42 -1.34 0.88; O 137: 3.09 2.04 -0.92; In 10: 0.79 -0.28 3.75; In 28: 1.14 -3.84 -4.41", "about_this_form": ["A wider search in r²SCAN has since found a lower form at this site and charge.", "In r²SCAN this form's highest filled level lies over the conduction edge or within 0.3 eV of it, so in a larger cell the band may take its electrons.", "Its H is bonded as at charge +1, and metals nearby trap the two further electrons. Except in Ga-rich films with no In, such forms nearly always lie over their site's form at +1 in HSE06, even with the Fermi level at the conduction edge.", "The film doesn't go back once this defect is undone, so its changes include a lasting rearrangement."], "nuclei": [{"nucleus": "²H of atom 173", "is": "an H on metal", "neighbours_(and_how_many_O_each_metal_has)": "Zn at 1.76 Å (4 O), In at 2.07 Å (5 O), In at 2.07 Å (5 O); nearest O at 2.58 and 2.72 Å", "C_Q_MHz": {"r²SCAN": -0.027, "LAK": -0.029, "HSE06": -0.029}, "η": {"r²SCAN": 0.66, "LAK": 0.63, "HSE06": 0.65}}, {"nucleus": "¹⁷O of atom 170", "is": "the most changed O within 4 Å", "neighbours_(and_how_many_O_each_metal_has)": "In at 2.06 Å (5 O), In at 2.08 Å (6 O), In at 2.12 Å (6 O)", "from_the_defect_Å": 2.97, "in_the_perfect_film": "In at 2.15 Å (5 O), In at 2.16 Å (6 O), In at 2.16 Å (6 O), In at 2.19 Å (6 O)", "moved_from_there_Å": 0.14, "in_the_perfect_film_in_r²SCAN": {"C_Q_MHz": 1.34, "η": 0.58}, "C_Q_MHz": {"r²SCAN": 3.84, "LAK": 3.47, "HSE06": 4.09}, "η": {"r²SCAN": 0.82, "LAK": 0.85, "HSE06": 0.81}}, {"nucleus": "⁶⁷Zn of atom 65", "is": "the nearest metal to an H on metal", "neighbours": "O at 1.92, 2.07, 2.10 and 2.22 Å; H at 1.76 Å; nearest metal In at 2.78 Å", "from_the_defect_Å": 1.64, "in_the_perfect_film": "O at 1.90, 1.96, 1.96, 2.28 and 2.48 Å; nearest metal In at 2.70 Å", "moved_from_there_Å": 0.39, "in_the_perfect_film_in_r²SCAN": {"C_Q_MHz": 39.4, "η": 0.7}, "C_Q_MHz": {"r²SCAN": 32.3, "LAK": 33.1, "HSE06": 32.8}, "η": {"r²SCAN": 0.31, "LAK": 0.3, "HSE06": 0.33}}, {"nucleus": "¹¹⁵In of atom 16", "is": "a metal with a share of the trapped electrons", "neighbours": "O at 2.18, 2.21, 2.27 and 2.55 Å; nearest metal In at 2.73 Å", "from_the_defect_Å": 3.71, "in_the_perfect_film": "O at 2.15, 2.15, 2.19, 2.20, 2.25 and 2.25 Å; nearest metal Zn at 2.70 Å", "moved_from_there_Å": 2.24, "s_electrons_gained_in_r²SCAN": 0.24, "in_the_perfect_film_in_r²SCAN": {"C_Q_MHz": -143, "η": 0.32}, "C_Q_MHz": {"r²SCAN": -338, "LAK": -353, "HSE06": -361}, "η": {"r²SCAN": 0.84, "LAK": 0.77, "HSE06": 0.8}}, {"nucleus": "¹¹⁵In of atom 28", "is": "a metal with a share of the trapped electrons", "neighbours": "O at 2.16, 2.22, 2.25, 2.27 and 2.61 Å; nearest metal In at 2.73 Å", "from_the_defect_Å": 5.83, "in_the_perfect_film": "O at 2.10, 2.14, 2.20, 2.24 and 2.24 Å; nearest metal Zn at 3.20 Å", "moved_from_there_Å": 0.07, "s_electrons_gained_in_r²SCAN": 0.07, "in_the_perfect_film_in_r²SCAN": {"C_Q_MHz": 245, "η": 0.67}, "C_Q_MHz": {"r²SCAN": -255, "LAK": -259, "HSE06": -269}, "η": {"r²SCAN": 0.79, "LAK": 0.75, "HSE06": 0.76}}], "other_atoms_within_4_Å": {"columns": "the atom (and its neighbours), its distance from the defect in Å, C_Q in MHz in the perfect film in r²SCAN, the same here in r²SCAN, LAK and HSE06, and η here in r²SCAN", "rows": ["In 33 (5 O and 1 H, was 6 O) 2.07 108 -135 -134 -141 0.78", "In 9 (5 O and 1 H, was 5 O) 2.07 310 230 228 243 0.67", "O 100 (In3Zn) 2.58 4.12 3.03 2.88 3.14 0.66", "O 79 (In3Zn) 2.62 4.50 2.19 2.13 -2.25 0.93", "O 155 (In4) 2.72 2.11 1.79 1.68 1.86 0.48", "O 91 (In3Zn) 2.81 4.49 4.44 4.07 4.61 0.19", "O 147 (In4) 2.95 2.16 -1.68 -1.65 -1.68 0.83", "O 74 (In3) 3.01 2.15 2.17 1.94 2.35 0.95", "O 93 (In3) 3.06 4.23 5.04 4.64 5.35 0.41", "O 112 (In4) 3.20 -2.91 -2.76 -2.63 -2.89 0.65", "O 154 (In4) 3.56 -1.43 -1.90 -1.74 -2.03 0.92", "In 45 (5 O) 3.64 182 205 -203 217 1.00", "In 43 (6 O) 3.66 -100 141 -139 -147 1.00", "O 162 (In3Zn) 3.70 -2.91 -3.12 -2.95 -3.34 0.89", "In 2 (6 O) 3.75 -329 180 179 192 0.64", "In 44 (5 O) 3.77 -202 172 169 182 0.31", "O 137 (In3Zn, was In2Zn) 3.82 4.13 -2.09 -2.04 -2.17 0.41", "In 10 (6 O) 3.84 -151 135 134 143 0.85"]}, "run_times": ["r²SCAN ground state, with core levels and field gradients, in VASP, 2 runs (174 atoms): 749 to 800 s each on 16 vCPUs (AMD EPYC).", "LAK ground state, with core levels and field gradients, in VASP (174 atoms): 898 s on 16 vCPUs (AMD EPYC).", "HSE06 ground state, with core levels and field gradients, in VASP (174 atoms): 3,048 s on 16 vCPUs (Intel Xeon)."]}